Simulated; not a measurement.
{"formula": "In2CrTe4", "space_group": "P-3m1", "property": "lattice thermal conductivity", "of": {"temperature_K": 600}, "method": {"name": "the phonons' Boltzmann equation with three-phonon, four-phonon and isotope scattering but none by electrons or spins, and wave-like tunnelling between branches, on forces from r²SCAN+rVV10", "program": "The DFT code, phono3py 4.13 and FourPhonon 1.3, with our own scripts for the force constants", "known_error": "In our tests near 300 K, some in PBEsol, crystals that were too anharmonic for this method or had imaginary modes came out at 0.3 to 4 times the measured value."}, "notes": ["The crystal is taken as perfectly ordered, and any mixing of its elements on one kind of site, as in a solid solution, would usually lower the conductivity, and greatly if their masses differ widely.", "The forces are those of the ferromagnetic state that was calculated, at 0 K. Heat that the spins carry is left out, and so is their scattering of phonons. That scattering would lower the lattice's part, above all where the spins are disordered. In r²SCAN+rVV10 the crystal has no gap, or one of under 0.1 eV. Heat that electrons carry, which is most of a good metal's, is left out, and so is their scattering of phonons. In our test, InAs, InSb and black phosphorus, whose calculated gaps are under 0.1 eV, came within 13% of their measured conductivities. Cu, TiC and θ-TaN came within 15% of the lattice's part in published calculations that have that scattering, but W was 4 times as high. Al was about 2 to 3.5 times as high as published even without it. TiN, HfN, TaC and NbC, which were checked for their high values, were 4 to 9 times as high as published lattice parts.", "An element's sites are numbered in the order in which the structure lists them.", "The supercells' electrons are smeared by 0.2 eV, which weakens any anomaly that comes from the Fermi surface.", "Wavevectors q are in the reciprocal axes of the conventional cell.", "The values leave out spin–orbit coupling.", "The remaining notes are on the crystal's structure and ground state.", "r²SCAN+rVV10 can give a metal moments that are too large, or that the real one lacks, and can choose the wrong order."], "caution": "Some of these results are doubtful; see the notes after them.", "structure": {"cell": {"a": 4.301, "c": 14.388}, "sites": [["In", "2d", "1/3", "2/3", 0.2885], ["Cr", "1a", 0, 0, 0], ["Te", "2d", "1/3", "2/3", 0.096], ["Te", "2d", "1/3", "2/3", 0.6159]], "relaxed_in": "r²SCAN+rVV10", "starting_structure": "a calculated one, made by putting other elements into a structure from the Materials Project or the Crystallography Open Database and relaxing it with the learned potential PET-OMat"}, "values": {"conductivity_W_per_m_K": null}, "ground_state": {"method": "r²SCAN+rVV10", "program": "dft", "energy_above_hull_meV_per_atom": 38, "magnetic_order": "ferromagnetic", "kind_of_order_is_decided_in_this_method": false}, "notes_on_the_results": {"notes": ["The conductivity isn't settled, since in displacements as large as thermal motion's at 600 K the cubic forces are 32.7% of the harmonic ones, and we trust force constants of the lattice at rest only up to 30%. Its phonons' widths are on average 5.1% of their frequencies. The fitted force constants give no imaginary phonon.", "The solution itself came to 1.55 W/(m K), as a mean over directions. That and the figures below may be far off, and count as no values. In our tests, crystals that were too anharmonic mostly came out at 0.4 to 0.9 times their measured conductivities, but CuI at 4 times. The force constants were fitted to the forces in 114 randomly displaced supercells, without the long-range forces of Born charges, which need a gap.", "By direction, the solution came to 2.09 W/(m K) in the plane of a and b, and 0.46 along c. Across weak bonds the value is the least sure: in three layered crystals, other random supercells moved it by 11 to 24%, and the ratio of the best direction to the worst by up to 37%.", "The heat capacity is 1.25 MJ/(m³ K). In displacements as large as classical thermal motion's, the cubic forces are 33% of the harmonic ones. The strongest bonds set that figure, which says little of a loosely held atom. Over all the modes, most of which carry little heat, the phonons' widths are on average 5.1% of their frequencies. Four-phonon collisions make 18% of the scattering of those that carry the heat.", "Half of the heat is carried by phonons below 33 cm⁻¹, and nine tenths below 59, in a spectrum that reaches 194 and whose widest gap runs from 167 to 178. Half is carried by free paths of over 14 nm, in modes that hold 2.8% of the heat capacity. Half is carried by phonons that are faster than 1.4 km/s, and half by those that live longer than 9.5 ps. These medians follow whichever modes still carry the heat, so more scattering can raise them. Those figures are of the mean over directions. In the worst one, half of the heat is carried by modes that hold 0.21% of the heat capacity, and the carriers' velocities have a median component that way of 0.81 km/s, and their lifetimes a median of 26 ps. In the best, those are 2.0%, 1.2 km/s and 8.9 ps.", "By frequency, in steps of 10 cm⁻¹ from zero, the shares of the heat are 6, 22, 19, 14, 18, 13, 4 and 3%, with 3% above 80. By branch, counted from the lowest at each wavevector, the first 6 carry 13, 22, 19, 12, 9 and 9%, and the other 15 together 16%.", "These are the 8 modes with the largest shares of the heat on this mesh of 1,805 wavevectors, each with its number of equivalent wavevectors, its frequency, speed and lifetime, and their joint share: branch 3 at q = (1/19, 0, 0), ×6, 14 cm⁻¹, 3.0 km/s, 70 ps, 5.0%; branch 2 at q = (1/19, 0, 0), ×6, 8 cm⁻¹, 1.6 km/s, 130 ps, 2.8%; branch 3 at q = (1/19, 0, 1/5), ×6, 17 cm⁻¹, 2.6 km/s, 33 ps, 1.6%; branch 2 at q = (1/19, 1/19, 1/5), ×12, 15 cm⁻¹, 1.6 km/s, 47 ps, 1.4%; branch 1 at q = (0, 1/19, 1/5), ×6, 10 cm⁻¹, 1.6 km/s, 74 ps, 1.3%; branch 4 at q = (1/19, 1/19, 1/5), ×12, 25 cm⁻¹, 2.4 km/s, 19 ps, 1.2%; branch 2 at q = (1/19, 1/19, 0), ×6, 14 cm⁻¹, 1.7 km/s, 61 ps, 1.1%; branch 2 at q = (2/19, 1/19, 0), ×12, 20 cm⁻¹, 1.6 km/s, 36 ps, 1.0%. The modes nearest Γ also stand for the longer waves that the mesh misses, so their shares, and those of the lowest frequencies, depend on the mesh. The four-phonon rates are sampled at random, so the lifetime and share of a mode that is scattered mostly that way can be far off.", "It would be 26% higher without four-phonon scattering, the same with one isotope of each element, and 9% lower by relaxation times, which treat every collision as resisting the flow. Tunnelling between modes gives 5% of it, or 0.07 W/(m K), which is left out of the shares of the heat above. Our own correction for the longest sound waves, which phono3py's mesh samples poorly, gives 7% of the conductivity. In grains of 100 nm, whose walls scatter every phonon, it is 1.22 W/(m K), or 79% as much. That includes 0.07 W/(m K) of tunnelling, which was calculated again with the walls' scattering added to the modes' widths. Of the heat in those grains, tunnelling aside, half is carried below 39 cm⁻¹ and nine tenths below 62, and the lowest three branches carry 47%. With tunnelling, the conductivity within such a grain is 1.66 W/(m K) along a, 1.66 along b and 0.34 along c. Tunnelling isn't calculated again for the mean values without four-phonon scattering and with one isotope of each element, but is held at 0.07 W/(m K).", "By the fitted force constants, the lowest optical mode at Γ is 20 cm⁻¹, moving the atoms mostly perpendicular to c, with 51% of its kinetic energy on Te (50% on Te2) and 49% on In; and the lowest mode of the waves that double the cell, at A, is 12 cm⁻¹, moving the atoms mostly perpendicular to c, with 52% of its kinetic energy on Te (52% on Te2) and 48% on In. Under 40 cm⁻¹ the fit can be off by tens of cm⁻¹, and can hide a weak instability. A mode can be low because its atoms are heavy, so these shares needn't show which atom is held most loosely.", "At 600 K its phonons are strongly damped. Heat then also shifts their frequencies, which is left out, and can change the value by a third or more.", "A separate calculation of its harmonic spectrum, by frozen waves, found no imaginary mode at its own wavevectors.", "The remaining notes are on the crystal's structure and ground state.", "The magnetic order is undecided, since the lowest states are too close to rank with confidence."]}, "run_times": {"this_property": ["Drawing of randomly displaced supercells: 1 s on 4 vCPUs (AMD EPYC).", "r²SCAN+rVV10 single point, 118 runs (spin-polarised): from 26 s (21 atoms, 36 k-points) to 97 s (35 atoms, 24 k-points) on 16 vCPUs (AMD EPYC), summing to 96 min.", "phono3py and FourPhonon, phonon Boltzmann transport with three-phonon scattering and randomly sampled four-phonon processes, after a fit of force constants to given forces (7 atoms, 1,805 three-phonon q-points): 4.3 min on 16 vCPUs (AMD EPYC).", "Together these used 27 vCPU-hours."]}}